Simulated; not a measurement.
{"formula": "BaSr3Zr4O12", "space_group": "Pm", "property": "surface energy and band edges", "of": {"face": "(1 0 0)", "terminations": ["2 O, with O at 1.04 Å beneath it as cut", "2 O, with O at 0.89 Å beneath it as cut"]}, "method": {"name": "r²SCAN on a slab", "program": "dft"}, "notes": ["The cut breaks 10.3 Sr–O (2.56 to 2.84 Å), 8.3 Zr–O (2.11 Å) and 2.1 Ba–O (2.68 Å) bonds per nm², besides 4.1 Sr–O (3.31 to 3.33 Å) contacts, for the two new faces together.", "The slab's two sides differ, so its energy and stress are their means, and any pair of numbers is in the order of the terminations.", "The slab is bare and stoichiometric. A learned potential (PET-OMat) chose its cut.", "The remaining notes are on the crystal's structure and ground state.", "The gap in r²SCAN is typically 20 to 30% too narrow, by our tests."], "caution": "Some of these results are doubtful; see the notes after them.", "values": {"mean_surface_energy_J_per_m2": null, "ionisation_energy_eV": null, "electron_affinity_eV": null}, "structure": {"cell": {"a": 5.845, "b": 8.259, "c": 5.862, "beta": 90.18}, "sites": [["Ba", "1a", 0.0002, 0, 0.0014], ["Sr", "1a", 0.4896, 0, 0.4873], ["Sr", "1b", 0.4981, 0.5, 0.5337], ["Sr", "1b", 0.9905, 0.5, 0.0411], ["Zr", "2c", 0.4952, 0.2531, 0.0117], ["Zr", "2c", 0.9963, 0.2524, 0.5154], ["O", "1a", 0.5437, 0, 0.0366], ["O", "1a", 0.9279, 0, 0.5099], ["O", "1b", 0.064, 0.5, 0.5087], ["O", "1b", 0.4231, 0.5, 0.9853], ["O", "2c", 0.2226, 0.2294, 0.2386], ["O", "2c", 0.2803, 0.2126, 0.7285], ["O", "2c", 0.7212, 0.2909, 0.2878], ["O", "2c", 0.7764, 0.2862, 0.7926]], "relaxed_in": "r²SCAN", "starting_structure": "a calculated one from the Materials Project", "slab": {"atoms": 60, "thickness_A": 17.5, "surface_cell": {"a": 5.86, "b": 8.26, "gamma": 90.0}}}, "ground_state": {"method": "r²SCAN", "program": "dft", "energy_above_hull_meV_per_atom": 9, "magnetic_order": "none"}, "notes_on_the_results": {"notes": ["As cut, the slab has an electric field inside, from a polar cut or from charge that passes between its sides, and it wasn't relaxed. Another termination of this face needn't have one. Such a field tilts a slab's levels, and makes its energy depend on its thickness. So its figures are unreliable, and none is given as a value."], "on_the_method": {"known_error": "None applies, since it gives no value."}}, "run_times": {"this_property": ["The learned potential PET-OMat, first guess at the structure, which DFT may not use (20 atoms): 9 s on 4 vCPUs (Intel Xeon).", "The learned potential PET-OMat, screening and relaxations of candidate slabs, 5 runs (at most 128 atoms): from 1.9 min (1 face) to 11 min (13 faces) on 16 vCPUs, summing to 20 min.", "r²SCAN single point, 4 runs (16 k-points, cell with vacuum): from 26 s (40 atoms) to 44 s (60 atoms) on 16 vCPUs (AMD EPYC), summing to 2.4 min.", "r²SCAN single point, 9 runs: from 15 s (20 atoms, 54 k-points) to 8.2 min (100 atoms, 9 k-points, cell with vacuum) on 4 vCPUs, summing to 19 min.", "r²SCAN relaxation in a fixed cell (40 atoms, 9 k-points, cell with vacuum, 6 steps): 68 s on 4 vCPUs (AMD EPYC 9R45).", "r²SCAN relaxation in a fixed cell, 2 runs (9 k-points, cell with vacuum): 35 s (60 atoms, 8 steps) and 46 s (40 atoms, 10 steps) on 16 vCPUs (AMD EPYC).", "r²SCAN single point with band energies, 2 runs (60 atoms, 16 k-points, bands at 38 k-points, cell with vacuum): 95 s to 1.8 min each on 16 vCPUs.", "r²SCAN single point with band energies (20 atoms, 24 k-points, bands at 1 k-point): 11 s on 4 vCPUs (AMD EPYC).", "HSE06 single point with band energies (20 atoms, 24 k-points, bands at 2 k-points): 47 s on 16 vCPUs (Intel Xeon).", "r²SCAN single point, 7 runs (cell with vacuum): from 18 s (40 atoms, 9 k-points) to 36 s (60 atoms, 12 k-points) on 16 vCPUs, summing to 3.2 min.", "r²SCAN single point (20 atoms, 60 k-points): 20 s on 4 vCPUs (AMD EPYC).", "HSE06 single point, 2 runs (40 atoms, 9 k-points, cell with vacuum): 52 to 56 s each on 16 vCPUs.", "r²SCAN relaxation in a fixed cell (60 atoms, 9 k-points, cell with vacuum, 8 steps): 53 s on 16 vCPUs (AMD EPYC).", "r²SCAN single point with band energies (20 atoms, 24 k-points, bands at 1 k-point): 10 s on 4 vCPUs (Intel Xeon 6975P-C).", "Together these used 10 vCPU-hours.", "These runs were for 10 cuts of its faces together."]}}